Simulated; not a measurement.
{"formula": "SrMoF5", "space_group": "C2/c", "property": "altermagnetism and spin splitting", "method": {"name": "r²SCAN+U (U = 2.7 eV on Mo)", "program": "dft", "known_error": "Its classing of a given order agreed with a second analysis for all 137 antiferromagnets in our tests, and r²SCAN overstated the largest splitting by 40% in the one metal that we set against photoemission (Yang et al., arXiv:2405.12575)."}, "notes": ["These values belong to the calculated collinear order, which may well not be the real one, and another order would have others.", "A mean splitting is over a k-mesh with points where symmetry allows no splitting, which in our tests made it typically 5% too low, and can hide most of a small one.", "The remaining notes are on the crystal's structure and ground state.", "The gap in r²SCAN+U may be too narrow, but a U on Mo or W can also open a gap in a crystal that is really a metal.", "r²SCAN+U can choose the wrong magnetic order, or give one to a crystal that really has none."], "caution": "Some of these results are doubtful; see the notes after them.", "values": {"is_altermagnet": true, "largest_spin_moment_within_a_sphere_μB": 1.71, "wave_type": "d", "mean_splitting_in_the_top_1_eV_of_filled_states_eV": 0.009, "mean_splitting_in_the_bottom_1_eV_of_empty_states_eV": 0.014, "largest_splitting_in_those_filled_states_eV": 0.04, "is_clearly_below_other_sorts_of_order": false, "best_other_order_less_best_altermagnet_meV_per_magnetic_atom": 0.0}, "structure": {"cell": {"a": 9.641, "b": 6.959, "c": 8.064, "beta": 114.65}, "sites": [["Sr", "4e", 0, 0.4585, 0.25], ["Mo", "4a", 0, 0, 0], ["F", "4e", 0, 0.0852, 0.25], ["F", "8f", 0.0093, 0.2951, 0.9726], ["F", "8f", 0.231, 0.0209, 0.6187]], "relaxed_in": "r²SCAN+U (U = 2.7 eV on Mo)", "starting_structure": "a guess, made by putting other elements into a known structure and scaling its cell"}, "ground_state": {"method": "r²SCAN+U", "program": "dft", "energy_above_hull_meV_per_atom": 25, "magnetic_order": "antiferromagnetic"}, "notes_on_the_results": {"notes": ["In the calculated order, spins are opposed in all of the Mo–Mo pairs at 4.03 Å. The real crystal's pattern can be another.", "It is an altermagnet, of d-wave type. No translation or inversion takes one spin's atoms to the other's, but a twofold rotation does. So the two spins' bands are split, with a sign that changes across two surfaces through Γ. Of the orders that were searched, the best that isn't an altermagnet lies within 0.5 meV per Mo of it, which is too close to rank. That compares the best order of each sort on the structure and k-points of the search's rougher runs, and so leaves out what each gains by relaxing. The two oppose about the same shares of the near pairs of spins, so a list of orders by those shares may show them as one. An order that alternates from cell to cell is no altermagnet. For each of the 5 distinct ways to double the cell, the one that is most like this order was also run, with no atom moved from this order's own relaxed structure. The lowest of those, which alternates across the (100) planes, lies within 0.5 meV per Mo of it, which is too close to rank. The energy that is given for the best other order counts the lowest of the doubled cells too.", "The splittings leave out spin–orbit coupling, and are between each band and the same band of the other spin at its k-point. The largest splitting found in the top 1 eV of the filled states is 0.040 eV, between −0.07 and −0.03 eV from the valence top, at the zone-boundary point k = (0.5, 0.5, 0). Bands are paired in order of energy, which understates a splitting where they cross. Here k is in the reciprocal axes of the conventional cell.", "The remaining notes are on the crystal's structure and ground state.", "In rougher runs, whose k-points may differ, another magnetic order has nearly the lowest one's energy, and a gap in r²SCAN+U that is about 0.5 eV narrower."]}, "run_times": {"this_property": ["r²SCAN+U single point, 6 runs (spin-polarised): from 16 s (14 atoms, 120 k-points) to 47 s (28 atoms, 60 k-points) on 16 vCPUs (AMD EPYC), summing to 2.7 min."]}}